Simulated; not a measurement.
{"material": "amorphous Ga₀.₈Ti₀.₂O₁.₆ on GaN", "family": "amorphous insulators on GaN and silicon carbide", "design": {"channel": "GaN", "host": "Ga", "guest": "Ti", "share": 0.2, "nitrogen": 0}, "what": "one cell of amorphous Ga₀.₈Ti₀.₂O₁.₆", "formula": "Ga36Ti9O72", "method": "Quenched from the melt with the learned potential PET-MAD, which also gave the vibrations, and relaxed with its cell in r²SCAN (our DFT code). The gap with vibrations is from one snapshot, so its difference from the gap at rest is noisy. A gap is at Γ. It passes over one filled level for every 20 anions, and up to as many empty ones that are spread over fewer than ten atoms. The optical permittivity is from r²SCAN in VASP.", "check_against_measurements": {"summary": "Barriers for holes were compared with 18 photoemission values from three groups, mostly of simple oxides on GaN. A change of insulator within one group's values was 0.63 eV off, against 1.03 eV for predicting no change, but among the metal oxides alone it was hardly better than predicting no change. Barriers for electrons failed the same check (1.6 eV off, no better than no change), and oxynitrides, the interface's own dipole and the other properties are unchecked.", "properties": {"barrier for holes": {"bar": "missed, with an error in a change of 0.63 eV, where 0.5 was allowed and predicting no change gives 1.03", "least_change_taken_as_resolved": "0.65 eV"}}, "failed": {"barrier for electrons": "an error in a change of 1.63 eV, against a bar of 0.50 and 1.60 for predicting no change"}}, "known_limit": "Against 12 measured cases on GaN and SiC, ten of this method's conduction edges were within about 0.8 eV, as often high as low. MgO's was about 3 eV too low, and that of an oxide of Al and Ti 1.5 eV too high. So a change in the barrier for electrons between insulators was no better than predicting none.", "caveats": ["By our own rule, a cell is partly crystallised if its cations' strongest Bragg peak is over half a perfect crystal's. Glassy ones have 0.15 to 0.4 of it, and some lie between.", "The hybrid's gaps of these glasses can miss those of real films by about 2 eV either way. Silica's is 9.9 eV against a measured 8.9 (Afanas'ev and Stesmans, 2000), and MgO's barriers on GaN are 2.3 eV for holes and 0.1 for electrons, against a measured 1.2 and 2.8 (Supardan and colleagues, 2019)."], "quench_ps": 15.3, "partly_crystallised": false, "density_g_cm3": 4.576, "optical_permittivity_zz": 3.591, "gap_ev": {"r2scan": 3.227, "hse06": 4.361, "dielectric_dependent_pbe0": 5.388, "dielectric_dependent_pbe0_with_vibrations": 4.98}, "cations": {"Ga": {"anions_around": 4.528, "median_bond_angstrom": 1.895}, "Ti": {"anions_around": 5.222, "median_bond_angstrom": 1.939}}, "largest_force_left_ev_angstrom": 0.021, "structure_from_learned_potential": {"lattice_angstrom": [[11.45, 0.0, 0.0], [0.0, 11.45, 0.0], [0.0, 0.0, 11.45]], "sites_fractional": [["O", 0.7147, 0.7435, 0.9224], ["O", 0.9398, 0.0203, 0.5517], ["O", 0.3498, 0.5061, 0.52], ["O", 0.1418, 0.7655, 0.1559], ["O", 0.747, 0.983, 0.6567], ["O", 0.4422, 0.4615, 0.2635], ["O", 0.1455, 0.834, 0.9021], ["Ga", 0.9975, 0.2141, 0.4339], ["O", 0.5529, 0.9374, 0.8266], ["O", 0.8305, 0.187, 0.4077], ["O", 0.8643, 0.3172, 0.77], ["O", 0.7273, 0.8371, 0.1277], ["O", 0.4181, 0.7189, 0.1648], ["O", 0.7109, 0.5, 0.7479], ["Ga", 0.16, 0.8809, 0.0539], ["O", 0.5273, 0.9631, 0.0449], ["Ga", 0.46, 0.7494, 0.7366], ["Ga", 0.8739, 0.8862, 0.6582], ["O", 0.4015, 0.0596, 0.4706], ["Ti", 0.0565, 0.9286, 0.4531], ["O", 0.069, 0.709, 0.7355], ["Ga", 0.7276, 0.4647, 0.1327], ["Ti", 0.3166, 0.3846, 0.6155], ["Ga", 0.8581, 0.2526, 0.1035], ["Ga", 0.2524, 0.142, 0.0549], ["O", 0.1383, 0.5173, 0.1006], ["Ga", 0.4212, 0.9182, 0.401], ["O", 0.8759, 0.0855, 0.1513], ["O", 0.7574, 0.3697, 0.5372], ["Ga", 0.4592, 0.5707, 0.1554], ["Ga", 0.6993, 0.6683, 0.7743], ["Ga", 0.9735, 0.5155, 0.051], ["O", 0.3141, 0.9061, 0.2823], ["O", 0.054, 0.212, 0.2747], ["Ti", 0.7172, 0.3077, 0.3604], ["Ti", 0.4179, 0.977, 0.1672], ["Ga", 0.6487, 0.8851, 0.9768], ["O", 0.1848, 0.4216, 0.3339], ["O", 0.9737, 0.9526, 0.7692], ["O", 0.7882, 0.3846, 0.9985], ["Ga", 0.9911, 0.2787, 0.8657], ["O", 0.103, 0.1811, 0.8121], ["Ga", 0.8291, 0.7322, 0.0422], ["O", 0.7481, 0.0015, 0.9205], ["O", 0.0486, 0.4212, 0.912], ["Ga", 0.4118, 0.9562, 0.9157], ["O", 0.3279, 0.3247, 0.7811], ["O", 0.6291, 0.1111, 0.5379], ["O", 0.1086, 0.6186, 0.5157], ["Ga", 0.2704, 0.1668, 0.774], ["Ga", 0.33, 0.4994, 0.3603], ["Ga", 0.6667, 0.0452, 0.7832], ["Ga", 0.2274, 0.7301, 0.8046], ["O", 0.8444, 0.5921, 0.1239], ["O", 0.6627, 0.7322, 0.3689], ["O", 0.3662, 0.1226, 0.1659], ["O", 0.2033, 0.5727, 0.8626], ["Ga", 0.8834, 0.0221, 0.0001], ["O", 0.317, 0.9202, 0.0509], ["O", 0.6507, 0.2042, 0.7964], ["Ga", 0.11, 0.4628, 0.4739], ["Ga", 0.514, 0.5175, 0.9312], ["O", 0.7306, 0.2885, 0.1973], ["O", 0.7594, 0.949, 0.3921], ["O", 0.4315, 0.7909, 0.4925], ["O", 0.3267, 0.1022, 0.9116], ["Ga", 0.1145, 0.3486, 0.2022], ["Ga", 0.0393, 0.087, 0.6873], ["O", 0.3275, 0.2597, 0.5144], ["O", 0.9588, 0.8125, 0.5337], ["O", 0.1203, 0.0422, 0.0833], ["O", 0.2046, 0.0681, 0.6604], ["O", 0.958, 0.6377, 0.9325], ["Ti", 0.2222, 0.4596, 0.985], ["O", 0.5141, 0.3482, 0.63], ["Ga", 0.6803, 0.8681, 0.2772], ["O", 0.1909, 0.8571, 0.4897], ["Ga", 0.0238, 0.0648, 0.2139], ["O", 0.5968, 0.5405, 0.0727], ["O", 0.9759, 0.3783, 0.4551], ["Ti", 0.4979, 0.1894, 0.5338], ["O", 0.5382, 0.9433, 0.2879], ["O", 0.7262, 0.4699, 0.2994], ["O", 0.9637, 0.5076, 0.6779], ["Ti", 0.9004, 0.3681, 0.6147], ["O", 0.931, 0.863, 0.9988], ["Ga", 0.2569, 0.1126, 0.5148], ["O", 0.9137, 0.1815, 0.9646], ["O", 0.2042, 0.2991, 0.0673], ["Ga", 0.7234, 0.3515, 0.8527], ["O", 0.981, 0.2241, 0.6059], ["Ga", 0.5708, 0.7192, 0.505], ["O", 0.3634, 0.8205, 0.84], ["O", 0.1165, 0.0923, 0.4466], ["O", 0.9646, 0.3766, 0.1422], ["O", 0.3742, 0.5048, 0.0145], ["O", 0.4361, 0.1444, 0.6924], ["O", 0.1637, 0.3956, 0.612], ["Ga", 0.2591, 0.7103, 0.5147], ["Ga", 0.043, 0.5575, 0.8121], ["Ga", 0.6361, 0.4502, 0.612], ["Ga", 0.2769, 0.7519, 0.2334], ["O", 0.603, 0.7536, 0.6591], ["Ga", 0.4962, 0.2695, 0.7788], ["O", 0.6099, 0.5627, 0.503], ["O", 0.5749, 0.277, 0.4036], ["Ti", 0.9648, 0.6598, 0.5863], ["O", 0.5589, 0.3732, 0.8869], ["O", 0.5304, 0.6289, 0.8229], ["O", 0.0174, 0.9351, 0.3041], ["Ti", 0.7773, 0.054, 0.4985], ["Ga", 0.7361, 0.5901, 0.3972], ["O", 0.3156, 0.6961, 0.6679], ["O", 0.8643, 0.6007, 0.4854], ["Ga", 0.9947, 0.8052, 0.8552], ["O", 0.8447, 0.7335, 0.717], ["O", 0.279, 0.6545, 0.3618]]}, "structure_after_r2scan": {"lattice_angstrom": [[11.429, -0.203, -0.069], [-0.203, 11.286, -0.085], [-0.069, -0.085, 11.519]], "sites_fractional": [["O", 0.7128, 0.7337, 0.9308], ["O", 0.9367, 0.0191, 0.5529], ["O", 0.3563, 0.5152, 0.5236], ["O", 0.1371, 0.7642, 0.1539], ["O", 0.7443, 0.9852, 0.6589], ["O", 0.4446, 0.4688, 0.2677], ["O", 0.1441, 0.8399, 0.8973], ["Ga", 0.9965, 0.2167, 0.4311], ["O", 0.5234, 0.9353, 0.7998], ["O", 0.8293, 0.1862, 0.4056], ["O", 0.8611, 0.3155, 0.7674], ["O", 0.7347, 0.8303, 0.1355], ["O", 0.4155, 0.7206, 0.1627], ["O", 0.7181, 0.5011, 0.7478], ["Ga", 0.1519, 0.88, 0.0514], ["O", 0.5259, 0.9522, 0.0363], ["Ga", 0.4693, 0.7691, 0.7486], ["Ga", 0.8693, 0.8891, 0.6577], ["O", 0.3997, 0.0613, 0.4649], ["Ti", 0.0516, 0.9294, 0.4508], ["O", 0.0719, 0.7058, 0.7367], ["Ga", 0.7265, 0.4622, 0.1351], ["Ti", 0.3208, 0.3876, 0.6137], ["Ga", 0.8542, 0.2494, 0.1004], ["Ga", 0.2553, 0.1405, 0.0541], ["O", 0.143, 0.5168, 0.1023], ["Ga", 0.4296, 0.9206, 0.3953], ["O", 0.8714, 0.0815, 0.1428], ["O", 0.7553, 0.3673, 0.5352], ["Ga", 0.4596, 0.5717, 0.1539], ["Ga", 0.6996, 0.6682, 0.7764], ["Ga", 0.9751, 0.5115, 0.0534], ["O", 0.3184, 0.9092, 0.2787], ["O", 0.0527, 0.211, 0.2742], ["Ti", 0.7155, 0.3053, 0.3588], ["Ti", 0.4207, 0.9789, 0.1643], ["Ga", 0.6533, 0.8714, 0.9984], ["O", 0.1887, 0.4225, 0.3351], ["O", 0.9699, 0.9598, 0.7709], ["O", 0.788, 0.383, 0.9999], ["Ga", 0.9876, 0.2755, 0.8619], ["O", 0.1031, 0.1849, 0.81], ["Ga", 0.8375, 0.7248, 0.0403], ["O", 0.7361, 0.9878, 0.9169], ["O", 0.0467, 0.419, 0.9153], ["Ga", 0.4046, 0.9493, 0.9169], ["O", 0.331, 0.3256, 0.7773], ["O", 0.6271, 0.1109, 0.5362], ["O", 0.1131, 0.6224, 0.5166], ["Ga", 0.2695, 0.1661, 0.7729], ["Ga", 0.3343, 0.5078, 0.3642], ["Ga", 0.6542, 0.0358, 0.7816], ["Ga", 0.2311, 0.7301, 0.8094], ["O", 0.8496, 0.589, 0.1277], ["O", 0.6612, 0.7296, 0.3719], ["O", 0.3763, 0.1272, 0.16], ["O", 0.2043, 0.5705, 0.8626], ["Ga", 0.8786, 0.0193, 0.989], ["O", 0.3104, 0.9266, 0.0537], ["O", 0.6455, 0.1979, 0.8003], ["Ga", 0.1138, 0.4643, 0.4727], ["Ga", 0.5177, 0.5219, 0.9303], ["O", 0.7293, 0.2859, 0.1957], ["O", 0.7603, 0.9457, 0.3993], ["O", 0.4369, 0.7945, 0.4876], ["O", 0.3252, 0.1001, 0.9089], ["Ga", 0.1179, 0.3479, 0.2017], ["Ga", 0.0377, 0.09, 0.6841], ["O", 0.3276, 0.261, 0.5118], ["O", 0.9597, 0.8123, 0.5396], ["O", 0.1174, 0.0431, 0.0836], ["O", 0.2002, 0.0684, 0.6569], ["O", 0.958, 0.6332, 0.9362], ["Ti", 0.2228, 0.459, 0.9858], ["O", 0.5164, 0.3477, 0.6298], ["Ga", 0.6826, 0.8642, 0.2813], ["O", 0.1904, 0.8666, 0.4839], ["Ga", 0.0177, 0.0623, 0.2102], ["O", 0.5987, 0.5419, 0.0755], ["O", 0.9756, 0.3811, 0.4543], ["Ti", 0.4969, 0.1909, 0.5329], ["O", 0.5452, 0.9455, 0.283], ["O", 0.7282, 0.4694, 0.3013], ["O", 0.9681, 0.5058, 0.6796], ["Ti", 0.8985, 0.3681, 0.614], ["O", 0.9321, 0.8628, 0.9944], ["Ga", 0.2559, 0.1087, 0.5127], ["O", 0.9049, 0.1793, 0.9576], ["O", 0.2063, 0.2976, 0.0682], ["Ga", 0.7236, 0.3493, 0.8532], ["O", 0.9786, 0.2263, 0.604], ["Ga", 0.5709, 0.7182, 0.5099], ["O", 0.3706, 0.7924, 0.8747], ["O", 0.1115, 0.0953, 0.4466], ["O", 0.9673, 0.3719, 0.142], ["O", 0.3773, 0.5041, 0.0123], ["O", 0.4321, 0.1433, 0.6863], ["O", 0.1682, 0.3978, 0.6089], ["Ga", 0.2657, 0.7246, 0.5151], ["Ga", 0.0431, 0.5558, 0.8168], ["Ga", 0.6407, 0.4514, 0.6126], ["Ga", 0.2742, 0.7515, 0.2293], ["O", 0.6106, 0.7563, 0.6608], ["Ga", 0.4958, 0.2688, 0.7775], ["O", 0.6099, 0.5615, 0.5051], ["O", 0.5717, 0.2764, 0.4006], ["Ti", 0.9744, 0.6594, 0.5895], ["O", 0.5617, 0.3761, 0.885], ["O", 0.5325, 0.6279, 0.8162], ["O", 0.0082, 0.9338, 0.3028], ["Ti", 0.7745, 0.0571, 0.5024], ["Ga", 0.7363, 0.5901, 0.4025], ["O", 0.3192, 0.7268, 0.6698], ["O", 0.8624, 0.5975, 0.4964], ["Ga", 0.991, 0.8077, 0.8463], ["O", 0.8506, 0.7418, 0.7333], ["O", 0.2773, 0.661, 0.3622]]}, "run_times": ["r²SCAN and HSE06 on the channel's crystal in our DFT code (4 atoms): 11 s on 16 vCPUs (Intel Xeon).", "melt, quench and vibrations of the glass with PET-MAD, 6 runs (117 atoms): 940 to 2,335 s each on 4 vCPUs (AMD EPYC, Intel Xeon).", "r²SCAN relaxation of the glass in our DFT code, 6 runs (117 atoms): 275 to 607 s each on 16 vCPUs (Intel Xeon).", "levels of the glass in our DFT code, once with HSE06 and twice with dielectric-dependent PBE0, 6 runs (117 atoms): 354 to 518 s each on 16 vCPUs (AMD EPYC, Intel Xeon).", "melt and quench of the insulator on the channel with PET-MAD, 10 runs (307 atoms): 1,610 to 1,977 s each on 16 vCPUs (AMD EPYC).", "r²SCAN relaxation of the stack in our DFT code, 10 runs (397 atoms): 468 to 921 s each on 16 vCPUs (AMD EPYC, Intel Xeon)."]}